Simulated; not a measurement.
{"formula": "Sc2Pd2Ga", "space_group": "Immm", "property": "orbital make-up of the electronic states", "method": {"name": "r²SCAN, with Löwdin's projections of the states", "program": "our DFT code", "known_error": "In our tests on 61 crystals, our DFT code and VASP agreed within 0.05 eV on a centre and 1 point on a share nine times in ten, but another choice of orbitals often changes a share by 10 to 60% of itself, and typically moves a centre by 0.1 eV, or by 0.3 for an early metal's d and 0.7 for a metal's p."}, "notes": ["Our DFT code projects the states on free atoms' orbitals, made orthogonal by Löwdin's method, and our own script averages over energy, so counts and shares are approximate.", "A shell's centre is the mean energy of the middle 80% of its filled states, over all its element's atoms, and its marks are the means around their 10% and 90% points. Its count includes its share of the bonds, so a formally empty shell has one too.", "Energies are from the Fermi level, and states are counted down to −12 eV, or −17 for Sc 3d, Ga 4s and Ga 4p. A shell may have gaps between its marks, so its centre is a mean and needn't be a level. Weight in a distant band can pull a mark far out, and the centre too.", "Densities of states are of both spins, and are converged to about 5%, except beside narrow peaks and in dips. Those at the Fermi level are averaged over about 0.1 eV, so beside a steep edge they take in its tail.", "The rest of the states lies in shells that aren't named, such as most elements' outer s, or in no orbital, as between the atoms. Most metals' empty p shells aren't projected on, so their neighbours' counts and shares take in part of that weight.", "The d shell of Sc is wide enough to take in part of the neighbours' states, so its weight in the filled states and at the Fermi level can be too high."], "values": {"filled_shells": {"Sc 3d": {"electrons_per_atom": 1.7, "centre_eV": -2.22, "lower_mark_eV": -5.0, "upper_mark_eV": -0.2}, "Pd 4d": {"electrons_per_atom": 9.2, "centre_eV": -3.88, "lower_mark_eV": -5.0, "upper_mark_eV": -2.5}, "Ga 4s": {"electrons_per_atom": 1.3, "centre_eV": -6.82, "lower_mark_eV": -8.2, "upper_mark_eV": -2.1}, "Ga 4p": {"electrons_per_atom": 2.7, "centre_eV": -2.71, "lower_mark_eV": -5.2, "upper_mark_eV": -0.3}}, "states_at_the_fermi_level_per_eV_per_atom": 0.58, "mean_states_per_eV_per_atom_in_ranges_from_the_fermi_level": {"−1.5 to 0 eV": 0.49, "−0.3 to 0 eV": 0.59, "0 to 0.3 eV": 0.62, "0 to 1.5 eV": 0.95}, "shares_at_the_fermi_level_percent": {"Sc 3d": 51, "Ga 4p": 24, "Pd 4d": 13, "Ga 4s": 1, "the rest": 11}, "states_at_the_fermi_level_per_eV_per_atom_of_its_element": {"Sc 3d": 0.74, "Pd 4d": 0.19, "Ga 4s": 0.024, "Ga 4p": 0.7}}, "structure": {"cell": {"a": 4.286, "b": 5.471, "c": 7.712}, "sites": [["Sc", "4i", 0, 0, 0.2997], ["Pd", "4g", 0, 0.2622, 0], ["Ga", "2b", 0, 0.5, 0.5]], "relaxed_in": "r²SCAN", "starting_structure": "a calculated one from the Alexandria database"}, "ground_state": {"method": "r²SCAN", "program": "our DFT code", "energy_above_hull_meV_per_atom": 55, "magnetic_order": "none"}, "notes_on_the_results": {"notes": ["Within 1.5 eV of the Fermi level the density of states, per eV and atom and averaged over about 0.1 eV, is highest (1.44) at +1.20 eV. Within 1.5 eV of the Fermi level it is lowest (0.40) at −1.10 eV."]}, "run_times": {"this_property": ["Our DFT code, r²SCAN single point with density of states (5 atoms, 11×11×11 k-mesh, 19×19×19 k-mesh for the density of states): 21 s on 16 vCPUs (AMD EPYC)."]}}